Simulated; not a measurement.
{"formula": "RbPaS3", "space_group": "Pm-3m", "property": "lattice thermal conductivity", "of": {"temperature_K": 300}, "method": {"name": "harmonic phonons by finite displacements in r²SCAN+rVV10", "program": "Our DFT code for the forces and phonopy 4.13 for the interpolation, with our own scripts for the force constants and sums", "known_error": "In our tests of r²SCAN, 11 of 136 crystals with a measured structure had an imaginary mode, and in 7 crystals whose lowest mode was at 20i to 73i cm⁻¹, VASP's lay within 9 cm⁻¹ of it."}, "notes": ["The vibrations are calculated without spin–orbit coupling, which can shift them with such heavy atoms.", "The remaining notes are on the crystal's structure and ground state.", "Few compounds of Pa have been made, so a missing competing phase is likelier than usual.", "The gap in r²SCAN+rVV10 is typically 20 to 30% too narrow, by our tests.", "With spin–orbit coupling a gap in r²SCAN+rVV10 is usually too narrow, so it needn't be nearer the real one than the gap without."], "caution": "Some of these results are doubtful; see the notes after them.", "structure": {"cell": {"a": 5.238}, "sites": [["Rb", "1a", 0, 0, 0], ["Pa", "1b", 0.5, 0.5, 0.5], ["S", "3c", 0, 0.5, 0.5]], "relaxed_in": "r²SCAN+rVV10", "starting_structure": "a calculated one from the Open Quantum Materials Database"}, "values": {"conductivity_W_per_m_K": null}, "ground_state": {"method": "r²SCAN+rVV10", "program": "our DFT code", "energy_above_hull_meV_per_atom": 0, "magnetic_order": "none"}, "notes_on_the_results": {"notes": ["No conductivity was calculated, since the Boltzmann equation needs every phonon to be real.", "There are imaginary modes at 3 of the 10 wavevectors that were calculated. The lowest calculated mode is 30i cm⁻¹ at R. It has 100% of its kinetic energy on S. S moves furthest. So the crystal would distort at 0 K, unless zero-point motion prevents it. Heat can make such a structure stable, which harmonic phonons can't show."]}, "run_times": {"this_property": ["Our DFT code, r²SCAN+rVV10 single point, 5 runs (5 atoms, 256 k-points): 9 to 33 s each on 4 vCPUs (Intel Xeon), summing to 2.2 min.", "Our DFT code, r²SCAN+rVV10 single point, 20 runs: from 7 s (10 atoms, 128 k-points) to 44 s (20 atoms, 64 k-points) on 16 vCPUs, summing to 7.0 min.", "Our DFT code, r²SCAN DFPT permittivity and Born charges with their ground state (5 atoms, 256 k-points, 256-point k-mesh for the field's response in a reduced basis, 800-point k-mesh for the sum of the electric susceptibility): 2.3 min on 4 vCPUs (Intel Xeon).", "phonopy, phonon spectrum and thermal properties from given force constants (5 atoms): 1 s on 4 vCPUs (AMD EPYC).", "phonopy, phonon density of states from given force constants (5 atoms): 2 s on 4 vCPUs (AMD EPYC).", "Together these used 2.2 vCPU-hours."]}}